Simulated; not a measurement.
{"formula": "SrAu2In2", "space_group": "Pnma", "property": "vacancy", "of": {"defect": "Au vacancy", "site": ["Au", "4c", 0.4063, 0.25, 0.4831], "charge": 0}, "method": {"name": "r²SCAN supercell, relaxed in a fixed cell", "program": "dft", "known_error": "In 25 pure metals the vacancy's energy was 0.3 eV from the measured one on average and up to 1.1 eV off; no alloy or metallic compound was checked, and of magnetic compounds only two oxides, whose O vacancies were 0.3 and 0.9 eV too high."}, "notes": ["It is in a supercell of 60 atoms that repeats every 9.8 Å.", "Its cell was run without spin, so no moment was looked for.", "In the compound the chemical potential of Au is at most its element's, and wherever it is lower, the vacancy costs less by as much.", "An element's sites are numbered in the order in which the structure lists them.", "The values leave out spin–orbit coupling."], "caution": "The crystal's structure or ground state is in some doubt; see the notes after the results.", "values": {"formation_energy_with_its_atom_put_in_its_element_eV": 1.0, "the_same_with_no_atom_moved_eV": 1.24, "element_as": "fcc Au (space group Fm-3m)", "change_of_net_moment_muB": null}, "structure": {"cell": {"a": 8.627, "b": 4.651, "c": 12.363}, "sites": [["Sr", "4c", 0.2123, 0.25, 0.1674], ["Au", "4c", 0.4063, 0.25, 0.4831], ["Au", "4c", 0.4858, 0.25, 0.8312], ["In", "4c", 0.0958, 0.25, 0.4477], ["In", "4c", 0.1496, 0.25, 0.86]], "relaxed_in": "r²SCAN", "starting_structure": "a measured one from the Crystallography Open Database"}, "ground_state": {"method": "r²SCAN", "program": "dft", "energy_above_hull_meV_per_atom": 0, "magnetic_order": "none"}, "notes_on_the_results": {"notes": ["Of the sites that DFT relaxed, the cheapest is Au1.", "Relaxing moves the nearest atoms: 4 In by 0.10 to 0.35 Å inwards; 2 Au by 0.05 Å inwards; 1 Sr by 0.12 Å inwards.", "A learned potential (PET-OMat) gave DFT its first guesses, and found no other low minimum by pushing the atoms around this vacancy. From the undistorted crystal, DFT reached the same energy. Also relaxed: Au2, 0.48 eV higher (its largest move is In's 0.14 Å). That comparison is only on the relaxation's coarser k-points.", "The remaining notes are on the crystal's structure and ground state.", "Learned potentials relaxed some other structures of this formula and put them higher, and DFT didn't calculate them, so one may still be lower."]}, "run_times": {"this_property": ["The learned potential PET-OMat, relaxations of a supercell with a vacancy (59 atoms, 2 defect positions): 60 s on 16 vCPUs (AMD EPYC).", "r²SCAN relaxation in a fixed cell, 2 runs (12 k-points, 4 steps): 6 s (60 atoms) and 6 s (59 atoms) on one H100 GPU.", "r²SCAN relaxation in a fixed cell, 2 runs (59 atoms, 12 k-points, 4 steps): 82 s to 2.3 min each on 16 vCPUs (Intel Xeon).", "r²SCAN single point (20 atoms, 360 k-points): 7 s on one H100 GPU.", "r²SCAN single point, 3 runs: from 14 s (20 atoms, 36 k-points) to 4.5 min (59 atoms, 12 k-points) on 4 vCPUs (Intel Xeon), summing to 7.4 min.", "r²SCAN single point, 2 runs (120 k-points): 4.2 min (60 atoms) and 20 min (59 atoms) on 16 vCPUs.", "Together these used 8.1 vCPU-hours and 19 s of an H100.", "Its runs, timed or not, include those on the perfect crystal, but not any shared ones behind its element's energy."]}}